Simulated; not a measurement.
{"formula": "C14H16N6O4", "space_group": "P2_1", "property": "spin–orbit splittings at the band edges", "method": {"name": "r²SCAN with spin–orbit coupling", "program": "dft", "known_error": "In our tests on 11 semiconductors with no atom heavier than tellurium, r²SCAN's split-off energies were typically 5% under the measured ones (in Carrier and Wei, arXiv:cond-mat/0403409), while its gaps are usually too narrow, and its spin splittings have had only one test against measurement (Sakano et al., arXiv:1205.3005)."}, "notes": ["The bands, and so the gap, were made self-consistent with spin–orbit coupling, with no atom moved.", "Coordinates of k are in the reciprocal axes of the conventional cell.", "The remaining notes are on the crystal's structure and ground state.", "In a crystal of molecules, the gap in r²SCAN+rVV10 was typically 35 to 45% narrower than by G₀W₀ in our tests."], "values": {"r²SCAN_gap_without_the_coupling_eV": 3.9, "r²SCAN_gap_with_the_coupling_eV": 3.9, "valence_top_at": "zone-boundary point k = (0.5, 0, −0.5)", "conduction_bottom_at": "Γ", "valence_spin_splitting_meV": 0, "valence_spin_splitting_coefficient_α_eV_Å": "under 0.05", "conduction_spin_splitting_meV": 0, "conduction_spin_splitting_coefficient_α_eV_Å": "under 0.05"}, "structure": {"cell": {"a": 4.85, "b": 15.763, "c": 9.988, "beta": 101.41}, "sites": [["C", "2a", 0.0057, 0, 0.2903], ["C", "2a", 0.0882, 0.0339, 0.5684], ["C", "2a", 0.1233, 0.5755, 0.5219], ["C", "2a", 0.1645, 0.559, 0.6614], ["C", "2a", 0.2169, 0.9582, 0.3807], ["C", "2a", 0.2594, 0.9754, 0.5198], ["C", "2a", 0.2992, 0.1009, 0.0307], ["C", "2a", 0.3244, 0.8126, 0.9236], ["C", "2a", 0.3247, 0.3048, 0.8539], ["C", "2a", 0.3847, 0.6076, 0.7576], ["C", "2a", 0.4254, 0.1818, 0.9879], ["C", "2a", 0.4382, 0.239, 0.6599], ["C", "2a", 0.4609, 0.7329, 0.8839], ["C", "2a", 0.4643, 0.3626, 0.9715], ["H", "2a", 0.027, 0.4868, 0.8182], ["H", "2a", 0.1179, 0.0466, 0.677], ["H", "2a", 0.1177, 0.1156, 0.0773], ["H", "2a", 0.1469, 0.7953, 0.9709], ["H", "2a", 0.1408, 0.3359, 0.7918], ["H", "2a", 0.2332, 0.0581, 0.9444], ["H", "2a", 0.2596, 0.6202, 0.4839], ["H", "2a", 0.2274, 0.2582, 0.608], ["H", "2a", 0.3497, 0.9127, 0.342], ["H", "2a", 0.4251, 0.9433, 0.59], ["H", "2a", 0.4371, 0.1717, 0.686], ["H", "2a", 0.3649, 0.2488, 0.1673], ["H", "2a", 0.4008, 0.6663, 0.0634], ["H", "2a", 0.415, 0.7502, 0.4078], ["H", "2a", 0.4291, 0.914, 0.0714], ["H", "2a", 0.4381, 0.1257, 0.2908], ["O", "2a", 0.2146, 0.2294, 0.9002], ["O", "2a", 0.2577, 0.6836, 0.7947], ["O", "2a", 0.4673, 0.7894, 0.2214], ["O", "2a", 0.4879, 0.5578, 0.8742], ["N", "2a", 0.0198, 0.8469, 0.7239], ["N", "2a", 0.1725, 0.335, 0.3591], ["N", "2a", 0.2288, 0.8694, 0.8061], ["N", "2a", 0.2353, 0.3976, 0.0324], ["N", "2a", 0.2859, 0.4613, 0.1032], ["N", "2a", 0.2972, 0.5198, 0.1703]], "relaxed_in": "r²SCAN+rVV10", "starting_structure": "a measured one from the Crystallography Open Database"}, "ground_state": {"method": "r²SCAN+rVV10", "program": "dft", "energy_above_hull_meV_per_atom": 363, "magnetic_order": "none"}, "notes_on_the_results": {"notes": ["Without the coupling, neither edge is a threefold level that lies clear of the other bands, so no split-off energy is given.", "Spins at the valence edge: the band's two branches lie within 1 meV of each other. Near the zone-boundary point k = (0.5, 0, −0.5) they have no splitting that is linear in k, or one with a coefficient under 0.05 eV Å.", "Spins at the conduction edge: the band's two branches lie within 1 meV of each other. Near Γ they have no splitting that is linear in k, or one with a coefficient under 0.05 eV Å."]}, "run_times": {"this_property": ["r²SCAN single point, 2 runs (80 atoms): 36 s (20 k-points) and 75 s (56 k-points) on 16 vCPUs (Intel Xeon).", "r²SCAN single point with band energies, 2 runs (80 atoms, 20 k-points): 35 s (bands at 57 k-points) and 61 s (bands at 20 k-points) on 16 vCPUs.", "r²SCAN+SOC single point with band energies (80 atoms, 20 k-points, with a search for the band edges over many further k-points): 2.6 min on 16 vCPUs (AMD EPYC).", "Together these used 98 vCPU-minutes."]}}